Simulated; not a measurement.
{"series": "The hops that limit the travel of guests between the sites in zinc-blende AlAs, at the charge -1", "what_changes": "the guest", "about": "These values are gathered from the members' own records, and the series may have further members that aren't given here. A pair of members is compared in the methods that have both. The methods disagree on it if two put it in opposite orders, each by more than any stated margin, and it's otherwise too close to tell if one is within that margin. Signs are counted likewise. A percentage is null where the mean size is within the margin. Agreement between methods doesn't show that they're right.", "quantities": [{"quantity": "the migration volume, in Å³", "methods_and_checks": ["Plane-wave PAW DFT, from supercells' stresses, with each method on its own lattice. This kind missed its check against measurements. The main methods missed five measured migration volumes, all small, by 93% of their mean size on average. Only one was in a host with a gap, germanium, where r²SCAN has the right sign but over twice the size. No saddle's anisotropy was checked. A migration volume can depend on the supercell's size, mostly in oxides and Ge. In r²SCAN a larger supercell changed 13 of 77 migration volumes by over 10% and 0.5 Å³, with a median of 19% among those. Ten of them were among the 32 in oxides, and two among the five in Ge."], "members": [{"member": "an interstitial Au", "r²SCAN": -1.0, "HSE06": -0.4, "PBEsol": -0.7}, {"member": "an interstitial B", "note": "The atom that moves most is As.", "r²SCAN": -6.6, "HSE06": -7.1, "PBEsol": -6.7}, {"member": "an interstitial Br", "r²SCAN": 1.2, "HSE06": 1.2, "PBEsol": 0.4}, {"member": "an interstitial F", "r²SCAN": 1.9, "HSE06": 1.6, "PBEsol": 1.3}, {"member": "an interstitial H", "r²SCAN": 2.3, "HSE06": 2.2, "PBEsol": 2.0}, {"member": "an interstitial N", "r²SCAN": -3.2, "HSE06": -3.5, "PBEsol": -4.0}, {"member": "an interstitial P", "r²SCAN": 0.3, "HSE06": 0.8, "PBEsol": -0.9}], "agreement": {"margin": 0.7, "all methods": {"on_each_member's_sign": {"agree": 4, "disagree": 1, "too_close_to_tell": 2}, "on_each_pair's_order": {"agree": 17, "disagree": 0, "too_close_to_tell": 4}}, "HSE06 against r²SCAN": {"on_each_member's_sign": {"agree": 5, "disagree": 0, "too_close_to_tell": 2}, "on_each_pair's_order": {"agree": 18, "disagree": 0, "too_close_to_tell": 3}, "mean_difference": -0.0143, "mean_absolute_difference_as_percent_of_the_mean_size": 13.9, "mean_absolute_difference_in_changes_between_members_as_percent_of_their_mean_size": 13.3}, "PBEsol against r²SCAN": {"on_each_member's_sign": {"agree": 4, "disagree": 0, "too_close_to_tell": 3}, "on_each_pair's_order": {"agree": 18, "disagree": 0, "too_close_to_tell": 3}, "mean_difference": -0.5, "mean_absolute_difference_as_percent_of_the_mean_size": 24.8, "mean_absolute_difference_in_changes_between_members_as_percent_of_their_mean_size": 16.4}}}]}